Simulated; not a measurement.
{"formula": "Cd3BeTe4", "space_group": "P-43m", "property": "point defect", "of": {"defect": "Be vacancy"}, "method": {"name": "r²SCAN+rVV10 supercell at one k-point, searched from several starting structures in PBEsol, corrected for its size, and set against HSE06's band edges", "program": "VASP 6.6.1, with our DFT code for the band edges and the permittivity, and pydefect 0.10.1 for the correction", "known_error": "This sort of defect wasn't checked systematically, but donors' levels deeper than 0.1 eV were 0.4 eV from measured ones on average, and anion vacancies' 0.6 eV, and localised holes were up to 0.8 eV too deep; formation energies were 0.5 eV off for Schottky and Frenkel pairs, nearly all in halides, and a like calculation of neutral oxygen vacancies was 0.8 eV off."}, "notes": ["Charges from +4 to −2 were calculated, in a supercell of 48 atoms whose images lie 10.9 Å apart. There, at one mean-value k-point, away from Γ, VASP relaxed 28 defect structures with PBEsol, and then, with r²SCAN+rVV10, the best at each charge that the defect held. A relaxation stops, often at its first step in the second functional, once it is predicted to gain under 4 meV more in the first or 8 meV in the second, and that gain is counted. One that runs out of steps may have up to 50 meV left. The size correction (after Kumagai and Oba) uses a static permittivity of 10.2.", "At a charge of 0 or above, the vacancy's holes can bond the anions around it in many ways. So further starting structures brought those anions together, or moved one towards the empty site. The most promising new structures, if any, were also relaxed in r²SCAN+rVV10, and count where it finds them clearly lower. A still lower one isn't ruled out.", "The remaining notes are on the crystal's structure and ground state.", "The gap in r²SCAN+rVV10 is typically 20 to 30% too narrow, by our tests.", "With spin–orbit coupling a gap in r²SCAN+rVV10 is usually too narrow, so it needn't be nearer the real one than the gap without."], "caution": "Some of these results are doubtful; see the notes after them.", "structure": {"cell": {"a": 6.294}, "sites": [["Cd", "3c", 0, 0.5, 0.5], ["Be", "1a", 0, 0, 0], ["Te", "4e", 0.2278, 0.2278, 0.2278]], "relaxed_in": "r²SCAN+rVV10", "starting_structure": "a calculated one, made by putting other elements into a structure from the Materials Project or the Crystallography Open Database and relaxing it with the learned potential PET-OMat"}, "values": {"host_band_gap_eV": 2.1, "stable_charges": [2, -1, -2], "further_charges_may_be_stable": true, "transition_levels": [{"charges": "+2/-1", "above_valence_band_eV": null, "below_conduction_band_eV": null}, {"charges": "-1/-2", "above_valence_band_eV": 0.6, "below_conduction_band_eV": 1.5}], "formation_energy_with_fermi_level_at_valence_band_top_eV": {"+4": 2.49, "+3": 1.86, "+2": 1.65, "+1": 2.06, "0": 1.87, "-1": 1.92, "-2": 2.52}, "formation_energy_with_fermi_level_in_mid_gap_eV": 0.43, "growth_for_these_energies": {"favours_the_defect": "most", "chemical_potentials_from_elements_at_0_K_eV": {"Be": -0.92}, "in_equilibrium_with": ["the phases into which the crystal would decompose, in its place", "elemental Te", "solid BeTe from the Materials Project"]}, "opposite_growth": {"chemical_potentials_from_elements_at_0_K_eV": {"Be": 0.0}, "in_equilibrium_with": ["the phases into which the crystal would decompose, in its place", "elemental Be"], "adds_to_formation_energy_eV": 0.92}, "unpaired_electrons": {"+2": 0, "-1": 1, "-2": 0}}, "ground_state": {"method": "r²SCAN+rVV10", "program": "our DFT code", "energy_above_hull_meV_per_atom": 30, "magnetic_order": "none"}, "notes_on_the_results": {"notes": ["Aligned by the mean electrostatic potential, HSE06's valence-band top lies 0.22 eV below r²SCAN+rVV10's, and its conduction-band bottom 0.16 eV above r²SCAN+rVV10's, whose gap is 1.71 eV with the supercell's settings. These values leave out spin–orbit coupling, which narrows the ground state's gap by 0.26 eV. Unless it is said below, a deep level stays put while those edges move, so its depth changes by that edge's shift.", "The level (+2/−1) isn't settled, since if the localised hole comes out too deep, it comes out too near the valence band. The crossing (+2/−2) doesn't depend on that, and lies 0.22 eV above the valence-band top. At the level (−1/−2) the hole is localised on a single Te (one with 3 Cd neighbours), though it is at the point of spreading. Its energy is taken from the orbital that it empties, in the distorted cell with that orbital filled, since r²SCAN would spread it out, and moves with the valence-band top from r²SCAN to HSE06. In our tests holes that spread this far over their neighbours came out 0.2 to 0.3 eV too deep in a cell of the usual size.", "At a charge of −2, its 4 nearest Te (at first 2.48 Å away) move by under 0.05 Å on average. At a charge of +2, one Te atom nearby moves 3.1 Å, into the empty site, and then has 3 Te at 2.93 to 2.97 Å. At a charge of −1 the defect has the localised hole. 50% of its orbital is on one Te, with 6% on another Te, 4.6 Å away. The first Te's 3 bonds to Cd, of 2.75 Å, lengthen by between 0.03 and 0.06 Å. The Te moves 0.36 Å relative to those neighbours.", "At a charge of 0 it or the atoms near it can rearrange, but the best such structure that was found misses being stable by 0.04 eV where it comes nearest: its 4 nearest Te (at first 2.48 Å away) move by up to 0.5 Å inwards, and two Te have formed a bond of 2.83 Å.", "These energies put the crystal 30 meV per atom above its competing phases of other formulas, which is within the functional's error, so it is taken as level with them, which narrows the chemical potentials' range or fixes them.", "The following capture's numbers are only for information, and aren't settled, since the carrier is loosely trapped, and in GaN such a one's emission came out 0.8 eV too low. At a charge of −1 the defect can capture an electron from the conduction-band bottom, which frees 1.50 eV. The atoms then move, by 5.9 amu^½ Å in mass-weighted distance, and give 0.28 eV to phonons, so the emission peaks at 1.22 eV. Of that relaxation, 0.09 eV is the correction for the cell's size, mostly for the ions' polarisation beyond it. The motion and its forces are only those within the cell. By the forces that set off that motion, the phonons' mean energy is 15 meV, and so the Huang–Rhys factor is 19. That makes the band 0.15 eV wide at half its height in the cold, and 0.28 eV at 300 K. The two states' parabolas cross 1.4 eV up, which is the classical barrier to capture without light. Any error in HSE06's gap passes into these energies.", "These numbers aren't settled, and are only for information. Counted from the valence-band top, the runs put the level (+2/−1) at 0.09 eV.", "With the Fermi level less than 0.84 eV below the conduction-band bottom its energy is below zero, so it would form until it had pushed the Fermi level back.", "The size correction reaches 2.1 eV, so the energy at a charge of +4 is less sure. At a charge of +2 it has in effect become Te on Be's site beside a vacancy of Te. No barrier to that change was calculated, so a plain vacancy may persist, with other levels. Only the nearest neighbours are listed, so longer bonds may be left out."]}, "run_times": {"this_property": ["Our DFT code, r²SCAN single point, 2 runs (8 atoms): 6 s (54 k-points) and 12 s (256 k-points) on 4 vCPUs (AMD EPYC).", "Our DFT code, r²SCAN single point with band energies, 2 runs (8 atoms, 54 k-points): 6 s (bands at 8 k-points) and 7 s (bands at 19 k-points) on 4 vCPUs (AMD EPYC).", "Our DFT code, HSE06 single point with band energies (8 atoms, 54 k-points, bands at 2 k-points): 37 s on 16 vCPUs (AMD EPYC).", "Our DFT code, r²SCAN single point with band energies (8 atoms, 5×5×5 k-mesh, bands at 4 k-points): 9 s on 4 vCPUs (AMD EPYC).", "Our DFT code, r²SCAN DFPT Γ-point phonons, permittivity and Born charges with their ground state (8 atoms, 54 k-points, 6×6×6 k-mesh for the density and further k-points of its own for the field's response): 1.8 min on 4 vCPUs (AMD EPYC).", "pydefect, finite-size charge corrections, 35 runs: 2 to 3 s each on 4 vCPUs, summing to 78 s.", "Its runs, timed or not, include those on the perfect crystal, and any on an element, but not those behind its hull of competing phases."]}}